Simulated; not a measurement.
{"formula": "Tl3MnSb2Se6", "space_group": "C2/m", "property": "orbital make-up of the electronic states", "method": {"name": "r²SCAN+rVV10, with Löwdin's projections of the states", "program": "our DFT code", "known_error": "In our tests on 61 crystals, our DFT code and VASP agreed within 0.05 eV on a centre and 1 point on a share nine times in ten, but another choice of orbitals often changes a share by 10 to 60% of itself, and typically moves a centre by 0.1 eV, or by 0.3 for an early metal's d and 0.7 for a metal's p."}, "notes": ["Our DFT code projects the states on free atoms' orbitals, made orthogonal by Löwdin's method, and our own script averages over energy, so counts and shares are approximate.", "A shell's centre is the mean energy of the middle 80% of its filled states, over all its element's atoms, and its marks are the means around their 10% and 90% points. Its count includes its share of the bonds, so a formally empty shell has one too.", "Energies are from the Fermi level, and states are counted down to −12 eV, or −17 for Tl 6s, Tl 6p, Sb 5s, Sb 5p and Se 4p. A shell may have gaps between its marks, so its centre is a mean and needn't be a level. Weight in a distant band can pull a mark far out, and the centre too.", "Densities of states are of both spins, and are converged to about 5%, except beside narrow peaks and in dips. Those at the Fermi level are averaged over about 0.1 eV, so beside a steep edge they take in its tail.", "The rest of the states lies in shells that aren't named, such as most elements' outer s, or in no orbital, as between the atoms. Most metals' empty p shells aren't projected on, so their neighbours' counts and shares take in part of that weight.", "These states are calculated without spin–orbit coupling, which would split Sb 5p, Se 4p and Tl 6p.", "The remaining notes are on the crystal's structure and ground state.", "Without a U, r²SCAN+rVV10 can turn an insulating sulfide or selenide with moments into a metal, as r²SCAN did GaV₄S₈ in our tests, though most such metals had no gap in HSE06 either.", "r²SCAN+rVV10 can give a metal moments that are too large, or that the real one lacks, and can choose the wrong order."], "values": {"filled_shells": {"Tl 6s": {"electrons_per_atom": 1.8, "centre_eV": -4.88, "lower_mark_eV": -6.5, "upper_mark_eV": -1.0}, "Tl 6p": {"electrons_per_atom": 1.1, "centre_eV": null, "lower_mark_eV": null, "upper_mark_eV": -0.8}, "Mn 3d": {"electrons_per_atom": 5.3, "centre_eV": -3.1, "lower_mark_eV": -4.0, "upper_mark_eV": -1.2}, "Sb 5s": {"electrons_per_atom": 1.9, "centre_eV": -8.4, "lower_mark_eV": -12.6, "upper_mark_eV": -0.9}, "Sb 5p": {"electrons_per_atom": 2.4, "centre_eV": null, "lower_mark_eV": null, "upper_mark_eV": -2.1}, "Se 4p": {"electrons_per_atom": 4.6, "centre_eV": -2.76, "lower_mark_eV": -5.8, "upper_mark_eV": -0.7}}, "states_at_the_fermi_level_per_eV_per_atom": 0.37, "mean_states_per_eV_per_atom_in_ranges_from_the_fermi_level": {"−1.5 to 0 eV": 0.49, "−0.3 to 0 eV": 0.46, "0 to 0.3 eV": 0.26, "0 to 1.5 eV": 0.093}, "shares_at_the_fermi_level_percent": {"Se 4p": 64, "Tl 6s": 10, "Mn 3d": 10, "Sb 5s": 7, "Tl 6p": 5, "Sb 5p": 2, "the rest": 3}, "states_at_the_fermi_level_per_eV_per_atom_of_its_element": {"Tl 6s": 0.15, "Tl 6p": 0.067, "Mn 3d": 0.43, "Sb 5s": 0.15, "Sb 5p": 0.055, "Se 4p": 0.47}}, "structure": {"cell": {"a": 7.044, "b": 12.178, "c": 7.753, "beta": 107.69}, "sites": [["Tl", "2a", 0, 0, 0], ["Tl", "4g", 0, 0.3283, 0], ["Mn", "2d", 0, 0.5, 0.5], ["Sb", "4h", 0, 0.1658, 0.5], ["Se", "4i", 0.2538, 0, 0.7101], ["Se", "8j", 0.2261, 0.3422, 0.7064]], "relaxed_in": "r²SCAN+rVV10", "starting_structure": "a calculated one from the Alexandria database"}, "ground_state": {"method": "r²SCAN+rVV10", "program": "our DFT code", "energy_above_hull_meV_per_atom": 15, "magnetic_order": "ferromagnetic"}, "notes_on_the_results": {"notes": ["Part of Tl 6p lies far down, among the s bands, which pull its lower mark down to −13.4 eV, and can pull its centre too, which comes out at −4.98 eV, so neither is given as a value.", "Part of Sb 5p lies far down, among the s bands, which pull its lower mark down to −11.3 eV, and can pull its centre too, which comes out at −4.40 eV, so neither is given as a value.", "Within 1.5 eV of the Fermi level the density of states, per eV and atom and averaged over about 0.1 eV, is highest (0.68) at −0.40 eV. Unaveraged, it is under 0.002, as in a gap or a very light band, from about +0.43 to +0.93 eV.", "The remaining notes are on the crystal's structure and ground state.", "The ground state's Fermi level lies about 0.4 eV below a gap of about 0.5 eV, with 1 hole between them for every 12 atoms."]}, "run_times": {"this_property": ["Our DFT code, r²SCAN+rVV10 single point with density of states (12 atoms, 180 k-points, 1,089-point k-mesh for the density of states, spin-polarised): 2.9 min on 16 vCPUs (Intel Xeon)."]}}